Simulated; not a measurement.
{"formula": "MoSe2", "space_group": "P6_3/mmc", "property": "Bader charges", "method": {"name": "r²SCAN+rVV10, with Bader's analysis of the density", "program": "our DFT code", "known_error": "In our tests on over 100 crystals, our DFT code's and VASP's mean charges of an element differed by 0.01 e in the median, and by about 0.3 e at most, in perchlorates, where our DFT code's match a calculation with all the electrons."}, "notes": ["A Bader charge is not an oxidation state: in a salt it's usually smaller, and in an alloy it also counts how the atoms share the space.", "Our own script averages the atoms' charges, and gives any maximum of the density on a bond between two like atoms of a non-metal or metalloid to those atoms."], "caution": "The crystal's structure or ground state is in some doubt; see the notes after the results.", "structure": {"cell": {"a": 3.305, "c": 13.092}, "sites": [["Mo", "2c", "1/3", "2/3", 0.25], ["Se", "4f", "1/3", "2/3", 0.6234]], "relaxed_in": "r²SCAN+rVV10", "starting_structure": "a calculated one from the Materials Project"}, "values": {"mean_charges_e": {"Mo": 1.06, "Se": -0.53}, "mean_basin_volumes_Å3": {"Mo": 13.8, "Se": 24.1}}, "ground_state": {"method": "r²SCAN+rVV10", "program": "our DFT code", "energy_above_hull_meV_per_atom": 0, "magnetic_order": "none"}, "notes_on_the_results": {"notes": ["The remaining notes are on the crystal's structure and ground state.", "At its size, the gap in r²SCAN+rVV10 is typically 20 to 40% too narrow, by our tests, and can be under half the real one."]}, "run_times": {"this_property": ["Our DFT code, r²SCAN+rVV10 single point with Bader charges (6 atoms, 363 k-points): 7 s on 4 vCPUs (AMD EPYC)."]}}